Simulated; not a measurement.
{"formula": "AuAlO2", "space_group": "R-3m", "property": "electric field gradients and quadrupole couplings", "method": {"name": "r²SCAN", "program": "dft", "known_error": "These runs use's own PAW data, which differ from the ground state's."}, "notes": ["The gradients are for atoms at rest. Vzz is the tensor's principal value of largest size. A coupling is the size of eQVzz/h, for the isotope's tabulated quadrupole moment Q (Stone, IAEA, INDC(NDS)-0833, 2021).", "Spin–orbit coupling is left out, which can move the gradients at and beside Au. In our tests it moved some heavy elements' by next to nothing, and Bi's in Bi₂Se₃ by over half."], "caution": "The crystal's structure or ground state is in some doubt; see the notes after the results.", "values": {"sites": {"Au": {"Vzz_1e21_V_per_m2": -12.8, "asymmetry": 0.0, "Vzz_axis": "along c (towards a neighbouring O)", "isotope": "197Au", "quadrupole_coupling_size_MHz": 169, "highest_NQR_line_MHz": 84.6}, "Al": {"Vzz_1e21_V_per_m2": 1.4, "asymmetry": 0.0, "isotope": "27Al", "quadrupole_coupling_size_MHz": 4.98, "highest_NQR_line_MHz": 1.49}, "O": {"Vzz_1e21_V_per_m2": 5.5, "asymmetry": 0.0, "isotope": "17O", "quadrupole_coupling_size_MHz": 3.41, "highest_NQR_line_MHz": 1.02}}}, "structure": {"cell": {"a": 2.9, "c": 18.336}, "sites": [["Au", "3a", 0, 0, 0], ["Al", "3b", 0, 0, 0.5], ["O", "6c", 0, 0, 0.1153]], "relaxed_in": "r²SCAN", "starting_structure": "a calculated one from the Open Quantum Materials Database"}, "ground_state": {"method": "r²SCAN", "program": "dft", "energy_above_hull_meV_per_atom": 15, "magnetic_order": "none"}, "notes_on_the_results": {"notes": ["By Löwdin's projections in the DFT code, Au's d orbitals hold 9.61 electrons, and dxy + dx²−y² − (dxz + dyz)/2 − dz² is +0.27, with z along the axis of Vzz. These counts move charge from anions to cations, so they compare only between sites with like neighbours, and to about 0.03 electron. A positive imbalance makes Vzz more positive, but uneven p orbitals, which aren't counted, often outweigh it.", "The gradient at Au is less sure than the known error says. Those of linear gold(I) were 11 to 38% too small, and those of square-planar gold(III) up to 1.9 mm/s off, most of all where the measured one is near zero.", "The remaining notes are on the crystal's structure and ground state.", "In our tests on compounds of Rh, Ir, Pd, Pt or Au with oxygen or a halogen, so narrow a gap in r²SCAN was typically 45 to 65% narrower than HSE06's, which may itself be too wide."]}, "run_times": {"this_property": ["r²SCAN single point with electric field gradients (4 atoms, 1,024 k-points): 8 s on 4 vCPUs (Intel Xeon).", "r²SCAN single point (4 atoms, 1,024 k-points): 4 s on 4 vCPUs (AMD EPYC).", "Together these used 48 vCPU-seconds."]}}